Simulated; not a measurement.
{"formula": "CuCrGeS4", "space_group": "Imma", "property": "band gap", "method": {"name": "HSE06, without phonons or spin–orbit coupling", "program": "dft", "known_error": "In our tests on 44 magnetic insulators of 3d metals, HSE06 missed the measured gap, mostly an edge of absorption, by 0.7 eV on average, and was usually too wide."}, "notes": ["Whether the gap is direct is judged in the zone of the magnetic cell, which is twice as large as the crystal's primitive cell and folds its bands.", "HSE06 can open a false gap in a magnetic chalcogenide, pnictide or intermetallic compound of V, Cr, Fe, Co or Ni that is really a metal, or make a real gap far too wide: in one of our tests three times the measured one.", "The remaining notes are on the crystal's structure and ground state.", "r²SCAN can choose the wrong magnetic order, or give one to a crystal that really has none."], "values": {"band_gap_eV": 0.78, "gap_type": "direct", "least_direct_gap_eV": 0.78}, "structure": {"cell": {"a": 7.017, "b": 7.063, "c": 9.866}, "sites": [["Cu", "4e", 0, 0.25, 0.6314], ["Cr", "4c", 0.25, 0.25, 0.25], ["Ge", "4a", 0, 0, 0], ["S", "8h", 0, 0.0179, 0.2426], ["S", "8i", 0.2396, 0.25, 0.0072]], "relaxed_in": "r²SCAN", "starting_structure": "a calculated one from the Alexandria database"}, "ground_state": {"method": "r²SCAN", "program": "dft", "energy_above_hull_meV_per_atom": 0, "band_gap_eV": 0.3, "magnetic_order": "antiferromagnetic"}, "run_times": {"this_property": ["HSE06 single point with band energies (28 atoms, 3×3×3 k-mesh, bands at 6 k-points, spin-polarised): 67 s on 32 vCPUs (AMD EPYC).", "PBEsol+U single point, 6 runs (28 atoms, 4 k-points, spin-polarised): 10 to 16 s each on 4 vCPUs (AMD EPYC), summing to 73 s.", "PBEsol+U search for the lowest filling of the orbitals (28 atoms, 4 k-points, spin-polarised, light settings): 9 s on 4 vCPUs (AMD EPYC).", "HSE06 single point with band energies (28 atoms, 3×3×3 k-mesh, bands at 6 k-points, spin-polarised): 7.5 min on 32 vCPUs (AMD EPYC).", "Together these used 4.7 vCPU-hours."]}}